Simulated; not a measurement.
{"formula": "C14H20Se4", "space_group": "P2_1/c", "property": "band gap", "method": {"name": "HSE06, without phonons or spin–orbit coupling, but for the values that name the coupling", "program": "dft", "known_error": "In our tests on crystals of molecules or rare-gas atoms, HSE06's gap was 2 to 4.6 eV narrower than our G₀W₀'s and 3.8 narrower than one measured band gap, though 0.3 above one edge of absorption."}, "notes": ["HSE06's band edges were sought on its k-mesh, at points where the ground state's bands lie at or near their edges, and where its own levels pointed to a narrower gap. So a place that symmetry doesn't fix is usually taken from those bands, and is only rough.", "Coordinates of k are in the reciprocal axes of the conventional cell."], "values": {"band_gap_eV": 4.11, "gap_type": "indirect, but nearly direct", "valence_top_at": "near k = (0.31, 0.05, 0.1)", "conduction_bottom_at": "zone-boundary point k = (0.5, 0, 0)", "least_direct_gap_eV": 4.13, "least_direct_gap_at": "zone-boundary point k = (0.5, 0, 0)", "band_gap_with_spin_orbit_eV": 4.11}, "structure": {"cell": {"a": 4.494, "b": 17.211, "c": 10.164, "beta": 89.75}, "sites": [["C", "4e", 0.0193, 0.1929, 0.5032], ["C", "4e", 0.0368, 0.0758, 0.3575], ["C", "4e", 0.0492, 0.533, 0.6932], ["C", "4e", 0.2179, 0.1319, 0.4416], ["C", "4e", 0.2337, 0.0202, 0.2788], ["C", "4e", 0.4535, 0.6622, 0.6986], ["C", "4e", 0.4115, 0.2041, 0.725], ["H", "4e", 0.0875, 0.7291, 0.0713], ["H", "4e", 0.0951, 0.0717, 0.7506], ["H", "4e", 0.1002, 0.6093, 0.2111], ["H", "4e", 0.0905, 0.0003, 0.8749], ["H", "4e", 0.1178, 0.5428, 0.08], ["H", "4e", 0.1508, 0.6684, 0.9323], ["H", "4e", 0.3363, 0.0997, 0.5183], ["H", "4e", 0.3711, 0.5147, 0.8455], ["H", "4e", 0.3872, 0.054, 0.2173], ["H", "4e", 0.3877, 0.1602, 0.3806], ["Se", "4e", 0.2386, 0.2299, 0.1093], ["Se", "4e", 0.2882, 0.6, 0.5754]], "relaxed_in": "r²SCAN+rVV10", "starting_structure": "a measured one from the Crystallography Open Database"}, "ground_state": {"method": "r²SCAN+rVV10", "program": "dft", "energy_above_hull_meV_per_atom": 239, "band_gap_eV": 3.3, "magnetic_order": "none"}, "notes_on_the_results": {"notes": ["At their nearest, the two edges' k-points lie 0.28 Å⁻¹ apart.", "Spin–orbit coupling doesn't change the gap in r²SCAN on this structure, and so is taken not to change HSE06's.", "The remaining notes are on the crystal's structure and ground state.", "Its volume ends 5% smaller than in the measured structure from which it began. The calculation leaves out thermal and zero-point expansion."]}, "run_times": {"this_property": ["HSE06 single point with band energies (76 atoms, 10 k-points, bands at 7 k-points): 78 s on 32 vCPUs (Intel Xeon).", "r²SCAN single point, 2 runs (76 atoms): 10 s (20 k-points) and 21 s (56 k-points) on 16 vCPUs (Intel Xeon).", "r²SCAN single point with band energies, 3 runs (76 atoms, 20 k-points): from 13 s (bands at 42 k-points) to 50 s (bands at 37 k-points) on 16 vCPUs, summing to 81 s.", "r²SCAN+SOC single point with band energies (76 atoms, 20 k-points, with a search for the band edges over many further k-points): 73 s on 16 vCPUs (Intel Xeon).", "Together these used 91 vCPU-minutes.", "Of these, the runs added for a study of the band edges with spin–orbit coupling (methods run: r²SCAN, r²SCAN+SOC) used 49 vCPU-minutes.", "A calculation may also rest on runs that weren't added for it."]}}